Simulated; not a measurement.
{"formula": "CuMnCl6", "space_group": "C2/m", "property": "magnetic ground state among collinear orders", "method": {"name": "r²SCAN+U+rVV10 (U = 3 eV on Cu and 1.7 eV on Mn)", "program": "dft", "known_error": "On oxides and halides with a U in our tests, it told rightly whether a magnet has a net moment or is an antiferromagnet in 158 of 184, missed measured ordered moments by 0.3 μB on average, and gave an order to 10 of 11 that really have none. Its competing phases and elements may have used any of our builds. Put on one zero, their energies agreed within 0.13 meV per atom in nine of ten, but about one magnetic run in fifty ended in another state."}, "notes": ["The moments are spins alone, and a site's is that within a sphere whose radius is about 0.4 of its atom's shortest bond.", "A label such as Cl1 counts that element's sites, in the structure's order.", "In our tests on five chlorides and bromides, the gap in r²SCAN with a U was up to 1.5 eV too narrow.", "Where Cu is beyond divalent, the gap and the moments can be false: r²SCAN with a U gave both to LaCuO₃, whose films are paramagnetic metals (Wang et al., arXiv:2504.07369, 2025)."], "caution": "Some of these results are doubtful; see the notes after them.", "structure": {"cell": {"a": 6.115, "b": 10.336, "c": 5.942, "beta": 98.76}, "sites": [["Cu", "2a", 0, 0, 0], ["Mn", "2c", 0, 0, 0.5], ["Cl", "4i", 0.3257, 0, 0.7406], ["Cl", "8j", 0.1301, 0.1524, 0.2704]], "relaxed_in": "r²SCAN+U+rVV10 (U = 3 eV on Cu and 1.7 eV on Mn)", "starting_structure": "a calculated one from the Alexandria database"}, "values": {"magnetic_order": "ferrimagnetic", "kind_of_order_is_decided_in_this_method": false, "net_moment_μB_per_formula_unit": 2.0, "magnetisation_T": 0.13, "site_moments_μB": {"Cu": -0.58, "Mn": 3.15, "Cl1": -0.05, "Cl2": -0.15}, "list_of_orders": [{"order": "the ground state's order (spins opposed in all of the Cu–Mn pairs at 2.97 Å and none of the Cu–Cu pairs at 6.00 Å)", "energy_meV_per_magnetic_atom": -12.6}, {"order": "spins opposed in all of the Cu–Mn pairs at 2.97 Å and half of the Cu–Cu pairs at 6.00 Å", "energy_meV_per_magnetic_atom": -12.0}, {"order": "spins opposed in all of the Cu–Mn pairs at 2.97 Å and all of the Cu–Cu pairs at 6.00 Å", "energy_meV_per_magnetic_atom": -11.8}, {"order": "parallel spins", "energy_meV_per_magnetic_atom": 0}]}, "ground_state": {"method": "r²SCAN+U+rVV10", "program": "dft", "energy_above_hull_meV_per_atom": 70}, "notes_on_the_results": {"notes": ["By their coarse meshes of k-points, the list's energies can be several meV off.", "The magnetic order is undecided, since the lowest states are too close to rank with confidence. One of them has opposed spins and no net moment, and the values are for another. Spins are opposed in all of the Cu–Mn pairs at 2.97 Å.", "This is the lowest state found from 13 collinear starts. The list's distances and energies, per Cu or Mn atom, are from rougher runs with fewer k-points, on the structure relaxed from parallel spins. With the two compared states relaxed and with the full k-points, this state lies 12.7 meV per Cu or Mn atom below parallel spins. The gap depends on the order: in r²SCAN+U+rVV10 and on the same k-points, another state, with opposed spins and no net moment, has a gap that is 0.08 eV wider. The list leaves out further states, from −9.4 up.", "The electrons with a U may settle in several states, and this is the lowest that a search found in this cell."]}}